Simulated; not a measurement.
{"material": "Fm-3m Rh(111) on I4/mcm Nb₅Ge₃(110)", "family": "joints between two conductors", "design": {"substrate": "Nb5Ge3", "film": "Rh", "fit": 1}, "method": "One abrupt interface between two stoichiometric slabs in vacuum, at 0 K, with the film strained to the substrate. Indices are on the axes of each space group's standard setting. Each crystal was relaxed beforehand in r²SCAN+rVV10 in VASP. The learned potential PET-MAD ranked its faces and endings, and with D3 chose the arrangement, and but for magnetic metals and some other magnets set the film's thinning and inner displacements and each slab's far face, which DFT holds as they are. r²SCAN+rVV10 in our DFT code (PAW, 480 eV, dipole correction) relaxed up to 6 Å on each side of the interface, and the same atoms of each slab alone, for up to three pairs of endings. The values are those of the pair with the highest work of separation less the cost of its two cuts, which is the potential's less what the bare slabs gain in DFT.", "check_against_measurements": {"summary": "The works were compared with published values for 30 pairs. The 6 pairs of solid elements, whose values rest on estimated surface energies, were 0.27 J/m² off (root mean square), but the 24 of a metal on a carbide, nitride or boride, mostly measured as liquid drops and then raised by 28% (the median by which the solid metals' calculated surface energies exceed their liquids' measured surface tensions), were 1.3 J/m² too high on average, and their differences hardly beat predicting none (1.15 against 1.26 J/m²). The work functions of 41 faces, nearly all of elements, were 0.31 eV off, and 0.11 eV too low on average. Works between other compounds, and the distance, are unchecked. About a fifth of the library was added after this comparison: most of its magnets, ordered alloys and semimetals, every crystal of over 24 atoms, and those with Pr, Nd or a noble gas.", "properties": {"work of separation": {"bar": "missed, with an error in a change of 1.18 J/m², against a bar of 0.45 and 1.44 for predicting no change", "least_change_taken_as_resolved": "1.45 J/m²"}, "contact potential": {"bar": "missed, with an error in a change of 0.41 eV, against a bar of 0.30 and 0.82 for predicting no change", "least_change_taken_as_resolved": "0.45 eV"}}}, "warnings": ["Nothing tests how far the two crystals would react in time, or whether this interface could be grown. Other faces, endings or oxygen contents can give very different values."], "substrate": {"formula": "Nb5Ge3", "space_group": "I4/mcm", "lattice_lengths_A": [10.162, 10.162, 5.123], "face": "(110)", "cells_in_the_ending": 1, "outer_planes_before_relaxing": "Nb₂Ge, Nb₂ at 1.1 Å, Nb₂Ge₂ at 2.5 Å", "on_the_relaxed_bare_face": "each element's outermost atom lies at a depth of 0.0 Å for Ge and 0.1 Å for Nb", "bare_work_function_eV": 3.91}, "film": {"formula": "Rh", "space_group": "Fm-3m", "lattice_lengths_A": [3.795, 3.795, 3.795], "face": "(111)", "cells_in_the_ending": 1, "outer_planes_before_relaxing": "Rh, Rh at 2.2 Å", "note": "The lattice lengths are the unstrained crystal's, and the bare levels the strained film's.", "bare_work_function_eV": 5.24}, "fit": "12 cells of Rh(111) on 2 of Nb₅Ge₃(110), with [10-1] along [001], in 73.6 Å² and 136 atoms; the film is strained by +3.1% and −4.5% in the plane and +0.6% along its normal", "values": {"work_of_separation_J_per_m2": 4.87, "shortest_distance_across_A": 2.4, "contact_potential_eV": 1.34}, "standard_errors": {}, "definitions": {"work_of_separation_J_per_m2": "The energy to part the interface into two relaxed slabs, with the film still strained.", "shortest_distance_across_A": "The shortest distance between an atom of the substrate and one of the film.", "contact_potential_eV": "The film's work function less the substrate's, on the bare faces that join."}, "search": ["the learned potential PET-MAD, with D3's dispersion, relaxed 30 placings of 3 pairs of endings, and has a work of separation of 5.25 J/m² for this one", "Nb₅Ge₃ ends, before relaxing and in one cell of its face, in Nb₂Ge, Nb₂ at 1.1 Å, Nb₂Ge₂ at 2.5 Å"], "other_endings": ["in the same DFT with Nb₅Ge₃ ending in Ge, Nb₂Ge at 1.1 Å, Nb₂ at 2.1 Å (the cut goes through a plane of Ge₂, and leaves it partly filled, with Ge), which ranks 0.56 J/m² behind: contact potential +0.67 eV and work of separation 4.27 J/m², with a bare work function of 4.57 eV for Nb₅Ge₃ and Rh–Ge nearest across (its joined cell's furthest atom, of Rh, moved 0.44 Å)", "in the same DFT with Nb₅Ge₃ ending in Ge₂, Nb₂Ge at 1.1 Å, Nb₂ at 2.1 Å, which ranks 0.94 J/m² behind: contact potential +0.38 eV and work of separation 3.94 J/m², with a bare work function of 4.86 eV for Nb₅Ge₃ and Rh–Ge nearest across (its joined cell's furthest atom, of Rh, moved 0.31 Å)"], "bonding": "shortest distance across 2.40 Å (Rh–Nb, the film's atom first); contacts within 1.17 times their covalent radii and 0.7 Å of both atoms' shortest: Rh–Nb 38.0 per nm² at 2.40–3.15 Å, Rh–Ge 8.1 per nm² at 2.45–3.05 Å", "structure": {"cell_A": [[5.123, 0.0, 0.0], [0.0, 14.371, 0.0], [0.0, 0.0, 40.32]], "symbols": "Ge Ge Nb Nb Ge Nb Nb Nb Nb Ge Ge Nb Nb Ge Nb Nb Ge Ge Nb Nb Ge Nb Nb Nb Nb Ge Ge Nb Nb Ge Nb Nb Ge Ge Nb Nb Ge Nb Nb Nb Nb Ge Ge Nb Nb Ge Nb Nb Ge Ge Nb Nb Ge Nb Nb Nb Nb Ge Ge Nb Nb Ge Nb Nb Rh Rh Rh Rh Rh Rh Rh Rh Rh Rh Rh Rh Rh Rh Rh Rh Rh Rh Rh Rh Rh Rh Rh Rh Rh Rh Rh Rh Rh Rh Rh Rh Rh Rh Rh Rh Rh Rh Rh Rh Rh Rh Rh Rh Rh Rh Rh Rh Rh Rh Rh Rh Rh Rh Rh Rh Rh Rh Rh Rh Rh Rh Rh Rh Rh Rh Rh Rh Rh Rh Rh Rh", "substrate_atoms": 64, "positions_from_the_learned_potential_A": [[3.84, 0.0, 7.12], [1.28, 0.0, 7.12], [2.57, 5.07, 8.17], [2.57, 2.12, 8.17], [0.0, 3.59, 8.24], [0.0, 1.07, 9.27], [0.0, 6.11, 9.27], [3.85, 3.59, 10.66], [1.27, 3.59, 10.66], [2.56, 5.97, 10.68], [2.56, 1.22, 10.68], [5.12, 6.14, 12.14], [5.12, 1.05, 12.14], [0.0, 3.59, 13.06], [2.56, 2.14, 13.22], [2.56, 5.04, 13.22], [1.28, 0.0, 14.27], [3.84, 0.0, 14.27], [5.12, 5.04, 15.3], [0.0, 2.14, 15.3], [2.56, 3.59, 15.48], [2.57, 1.07, 16.4], [2.55, 6.12, 16.4], [1.28, 3.59, 17.87], [3.85, 3.59, 17.87], [5.09, 6.0, 17.81], [0.03, 1.19, 17.82], [2.5, 6.24, 19.44], [2.61, 0.94, 19.44], [2.57, 3.6, 20.21], [5.12, 2.08, 20.3], [0.03, 5.11, 20.28], [1.28, 7.19, 7.12], [3.85, 7.19, 7.12], [0.01, 12.26, 8.17], [0.0, 9.3, 8.17], [2.56, 10.78, 8.24], [2.56, 8.25, 9.27], [2.57, 13.3, 9.27], [1.29, 10.78, 10.66], [3.83, 10.78, 10.66], [5.12, 13.16, 10.68], [5.12, 8.4, 10.68], [2.56, 13.32, 12.14], [2.56, 8.24, 12.14], [2.56, 10.78, 13.06], [0.0, 9.33, 13.22], [0.0, 12.23, 13.22], [3.84, 7.19, 14.27], [1.28, 7.19, 14.27], [2.56, 12.23, 15.3], [2.56, 9.33, 15.3], [5.12, 10.78, 15.48], [5.11, 8.25, 16.4], [0.01, 13.31, 16.4], [3.84, 10.77, 17.86], [1.29, 10.78, 17.87], [2.6, 13.19, 17.81], [2.53, 8.37, 17.81], [0.07, 13.43, 19.44], [5.08, 8.13, 19.44], [5.12, 10.78, 20.2], [2.57, 9.25, 20.3], [2.53, 12.27, 20.28], [3.2, 10.24, 33.2], [4.48, 11.08, 31.05], [4.48, 9.53, 28.88], [3.22, 10.33, 26.7], [4.57, 11.06, 24.5], [4.41, 9.53, 22.17], [4.48, 12.64, 33.2], [0.64, 13.48, 31.05], [0.64, 11.92, 28.88], [4.49, 12.74, 26.64], [0.63, 13.58, 24.39], [0.6, 12.24, 22.1], [0.64, 10.24, 33.2], [1.92, 11.08, 31.05], [1.92, 9.53, 28.88], [0.66, 10.33, 26.71], [1.97, 11.28, 24.66], [1.79, 9.89, 22.5], [1.92, 12.64, 33.2], [3.2, 13.48, 31.05], [3.2, 11.92, 28.88], [1.92, 12.81, 26.72], [3.21, 13.65, 24.5], [3.21, 12.01, 22.58], [3.2, 0.66, 33.2], [4.48, 1.5, 31.05], [4.48, 14.32, 28.88], [3.21, 0.78, 26.69], [4.5, 1.57, 24.46], [4.05, 14.26, 21.65], [4.48, 3.06, 33.2], [0.64, 3.9, 31.05], [0.64, 2.34, 28.88], [4.46, 3.15, 26.7], [0.58, 4.1, 24.66], [0.78, 2.7, 22.51], [0.64, 0.66, 33.2], [1.92, 1.5, 31.05], [1.92, 14.32, 28.88], [0.64, 0.76, 26.67], [1.93, 1.5, 24.47], [1.51, 0.29, 21.78], [1.92, 3.06, 33.2], [3.2, 3.9, 31.05], [3.2, 2.34, 28.88], [1.9, 3.15, 26.71], [3.1, 3.88, 24.5], [3.28, 2.34, 22.17], [3.2, 5.45, 33.2], [4.48, 6.29, 31.05], [4.48, 4.74, 28.88], [3.2, 5.56, 26.64], [4.47, 6.46, 24.46], [4.46, 4.8, 22.56], [4.48, 7.85, 33.2], [0.64, 8.69, 31.05], [0.64, 7.13, 28.88], [4.47, 7.96, 26.68], [0.63, 8.69, 24.46], [1.05, 7.49, 21.78], [0.64, 5.45, 33.2], [1.92, 6.29, 31.05], [1.92, 4.74, 28.88], [0.64, 5.62, 26.72], [1.92, 6.39, 24.41], [1.95, 5.06, 22.11], [1.92, 7.85, 33.2], [3.2, 8.69, 31.05], [3.2, 7.13, 28.88], [1.92, 7.95, 26.68], [3.18, 8.75, 24.45], [3.63, 7.08, 21.66]], "relaxed_positions_A": [[3.84, 0.0, 7.12], [1.28, 0.0, 7.12], [2.57, 5.07, 8.17], [2.57, 2.12, 8.17], [0.0, 3.59, 8.24], [0.0, 1.07, 9.27], [0.0, 6.11, 9.27], [3.85, 3.59, 10.66], [1.27, 3.59, 10.66], [2.56, 5.97, 10.68], [2.56, 1.22, 10.68], [5.12, 6.14, 12.14], [5.12, 1.05, 12.14], [0.0, 3.59, 13.06], [2.56, 2.14, 13.22], [2.56, 5.04, 13.22], [1.28, 0.0, 14.27], [3.84, 0.0, 14.27], [5.12, 5.04, 15.31], [0.0, 2.14, 15.3], [2.56, 3.59, 15.49], [2.57, 1.06, 16.41], [2.55, 6.12, 16.41], [1.28, 3.58, 17.87], [3.84, 3.58, 17.87], [5.09, 5.98, 17.83], [0.01, 1.19, 17.82], [2.46, 6.25, 19.48], [2.64, 0.92, 19.49], [2.56, 3.6, 20.24], [5.14, 2.06, 20.3], [0.0, 5.07, 20.3], [1.28, 7.19, 7.12], [3.85, 7.19, 7.12], [0.01, 12.26, 8.17], [0.0, 9.3, 8.17], [2.56, 10.78, 8.24], [2.56, 8.25, 9.27], [2.57, 13.3, 9.27], [1.29, 10.78, 10.66], [3.83, 10.78, 10.66], [5.12, 13.16, 10.68], [5.12, 8.4, 10.68], [2.56, 13.32, 12.14], [2.56, 8.24, 12.14], [2.56, 10.78, 13.06], [0.0, 9.33, 13.22], [0.0, 12.23, 13.22], [3.84, 7.19, 14.27], [1.28, 7.19, 14.27], [2.56, 12.23, 15.31], [2.56, 9.32, 15.3], [5.13, 10.78, 15.49], [5.12, 8.24, 16.41], [0.01, 13.3, 16.41], [3.84, 10.77, 17.87], [1.29, 10.77, 17.87], [2.59, 13.17, 17.83], [2.55, 8.38, 17.82], [0.1, 13.44, 19.49], [5.05, 8.11, 19.49], [5.13, 10.79, 20.24], [2.55, 9.24, 20.3], [2.56, 12.25, 20.3], [3.2, 10.25, 33.25], [4.48, 11.09, 31.1], [4.48, 9.54, 28.93], [3.21, 10.36, 26.74], [4.54, 11.12, 24.57], [4.43, 9.53, 22.23], [4.48, 12.65, 33.25], [0.64, 13.49, 31.1], [0.64, 11.93, 28.93], [4.48, 12.77, 26.7], [0.62, 13.6, 24.46], [0.61, 12.21, 22.2], [0.64, 10.25, 33.25], [1.92, 11.09, 31.1], [1.92, 9.54, 28.93], [0.65, 10.36, 26.76], [1.96, 11.29, 24.67], [1.82, 9.87, 22.51], [1.92, 12.65, 33.25], [3.2, 13.49, 31.1], [3.2, 11.93, 28.93], [1.91, 12.81, 26.75], [3.19, 13.67, 24.51], [3.22, 12.01, 22.59], [3.2, 0.67, 33.25], [4.48, 1.51, 31.1], [4.48, 14.33, 28.93], [3.2, 0.8, 26.73], [4.49, 1.61, 24.5], [4.12, 14.29, 21.75], [4.48, 3.07, 33.25], [0.64, 3.91, 31.1], [0.64, 2.35, 28.93], [4.47, 3.18, 26.74], [0.6, 4.1, 24.66], [0.74, 2.68, 22.51], [0.64, 0.67, 33.25], [1.92, 1.51, 31.1], [1.92, 14.33, 28.93], [0.63, 0.79, 26.72], [1.92, 1.57, 24.52], [1.57, 0.26, 21.85], [1.92, 3.07, 33.25], [3.2, 3.91, 31.1], [3.2, 2.35, 28.93], [1.9, 3.18, 26.76], [3.13, 3.93, 24.57], [3.25, 2.35, 22.23], [3.2, 5.46, 33.25], [4.48, 6.3, 31.1], [4.48, 4.75, 28.93], [3.2, 5.59, 26.7], [4.48, 6.48, 24.5], [4.46, 4.81, 22.59], [4.48, 7.86, 33.25], [0.64, 8.7, 31.1], [0.64, 7.14, 28.93], [4.48, 7.99, 26.72], [0.64, 8.76, 24.52], [1.0, 7.45, 21.86], [0.64, 5.46, 33.25], [1.92, 6.3, 31.1], [1.92, 4.75, 28.93], [0.65, 5.62, 26.75], [1.93, 6.42, 24.47], [1.94, 5.03, 22.2], [1.92, 7.86, 33.25], [3.2, 8.7, 31.1], [3.2, 7.14, 28.93], [1.92, 7.97, 26.72], [3.19, 8.79, 24.49], [3.57, 7.1, 21.75]], "largest_force_eV_per_A": 0.075}, "run_times": ["structure search with the learned potential PET-MAD and D3 (136 atoms): 202 s on 16 vCPUs (AMD EPYC).", "r²SCAN+rVV10 relaxation of a slab in our DFT code, 7 runs (64 to 136 atoms): 82 to 1,232 s each on 16 vCPUs (Intel Xeon).", "r²SCAN+rVV10 single point of a slab in our DFT code, 7 runs (64 to 136 atoms): 72 to 587 s each on 16 vCPUs (Intel Xeon)."]}